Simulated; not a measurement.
{"formula": "CsIOF4", "space_group": "Pnma", "property": "elastic stiffness", "method": {"name": "r²SCAN, from the stresses under strains of about 1% with the atoms relaxed, at 0 K", "program": "dft", "known_error": "In our tests of r²SCAN on semiconductors and insulators without moments, the bulk modulus was typically 6% from the measured one (167 crystals), and the shear modulus 4%, mostly too high (57)."}, "notes": ["The constants are the independent ones, in Voigt's notation, with x along a and y in the plane of a and b.", "The first three moduli are a polycrystal's, as Hill's means of Reuss's and Voigt's bounds, and they give the sound speeds and the Debye temperature. The hydrostatic bulk modulus is a single crystal's, in the limit of zero pressure. The minimum conductivity is Cahill's estimate of what vibrations alone would carry in the same solid fully disordered, at high temperature, and isn't the crystal's.", "An elastically stable crystal can still have unstable vibrations.", "The values leave out spin–orbit coupling.", "The remaining notes are on the crystal's structure and ground state.", "The gap of a halide in r²SCAN is typically 25 to 35% too narrow, by our tests.", "With spin–orbit coupling a gap in r²SCAN is usually too narrow, so it needn't be nearer the real one than the gap without."], "structure": {"cell": {"a": 6.166, "b": 6.057, "c": 15.399}, "sites": [["Cs", "4c", 0.2147, 0.25, 0.102], ["I", "4c", 0.2278, 0.25, 0.8378], ["O", "4c", 0.4877, 0.25, 0.6012], ["F", "8d", 0.098, 0.0162, 0.7613], ["F", "8d", 0.1529, 0.5207, 0.4159]], "relaxed_in": "r²SCAN", "starting_structure": "a measured one from the Crystallography Open Database"}, "values": {"bulk_modulus_GPa": 13.4, "shear_modulus_GPa": 6.4, "young_modulus_GPa": 16.5, "poisson_ratio": 0.3, "elastically_stable": true, "elastic_constants_GPa": {"C11": 16.3, "C12": 9.8, "C13": 9.0, "C22": 22.0, "C23": 9.1, "C33": 29.6, "C44": 4.7, "C55": 5.7, "C66": 9.9}, "density_g_per_cm3": 4.06, "hydrostatic_bulk_modulus_GPa": 13.1, "bulk_modulus_bounds_GPa": [13.1, 13.7], "shear_modulus_bounds_GPa": [6.0, 6.7], "universal_anisotropy_index": 0.68, "bulk_over_shear_modulus": 2.11, "young_moduli_along_x_y_z_GPa": [11.0, 15.6, 23.8], "linear_compressibilities_along_x_y_z_per_TPa": [40.3, 21.3, 15.0], "longitudinal_sound_speed_km_per_s": 2.32, "transverse_sound_speed_km_per_s": 1.25, "mean_sound_speed_km_per_s": 1.4, "debye_temperature_K": 152, "minimum_lattice_thermal_conductivity_W_per_m_K": 0.36}, "ground_state": {"method": "r²SCAN", "program": "dft", "energy_above_hull_meV_per_atom": 0, "magnetic_order": "none"}, "run_times": {"this_property": ["r²SCAN relaxation in a fixed cell for the elastic constants, 7 runs (28 atoms, 32 k-points): from 65 s (5 steps) to 5.4 min (7 steps) on 4 vCPUs (Intel Xeon), summing to 14 min."]}}